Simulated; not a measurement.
{"formula": "In3ZrF7", "space_group": "P1", "property": "Raman spectrum", "method": {"name": "harmonic modes at Γ, from force constants by displacements in r²SCAN+rVV10, and Born charges and Raman tensors by perturbation theory in r²SCAN, with Placzek's formula for a powder's areas at 532 nm and 300 K, off resonance", "program": "The DFT code, with our own scripts for the modes, their symmetries and their areas", "known_error": "In our tests on 40 insulators, half of 110 measured Raman lines were met within 1.4%, and nine in ten within 7%; the line of largest area was the one that is measured strongest in 8 of 10 crystals (whose spectra we took from memory), and no efficiency was set against a measured one."}, "notes": ["Strongest means of largest area. Widths aren't calculated, and a narrow line may stand taller.", "Only a few kinds of bond are examined in naming a mode's motion, so it may also stretch others.", "Polar modes are given at their transverse frequencies, with only the Raman area that is scattered within about 15 cm⁻¹ of those. Their longitudinal and oblique waves scatter at other frequencies, and are left out of the lines, the total and the shares.", "Stability away from Γ wasn't calculated.", "The remaining notes are on the crystal's structure and ground state.", "The gap of a halide in r²SCAN+rVV10 is typically 25 to 35% too narrow, by our tests."], "caution": "Some of these results are doubtful; see the notes after them.", "values": {"lines_allowed_by_symmetry": 30, "strongest_line_cm-1": 53, "strongest_line_percent_of_area": 30, "strongest_line_efficiency_1e-9_per_cm_per_sr": 660, "total_efficiency_1e-9_per_cm_per_sr": 2200, "lines": [{"frequency_cm-1": 43, "symmetry": "A", "area_percent_of_strongest": null, "kinetic_energy_and_motion": "In 51%, F 40%"}, {"frequency_cm-1": 48, "symmetry": "A", "area_percent_of_strongest": null, "kinetic_energy_and_motion": "In 69%, F 25%"}, {"frequency_cm-1": 53, "symmetry": "A", "area_percent_of_strongest": 100, "kinetic_energy_and_motion": "In 88%"}, {"frequency_cm-1": 64, "symmetry": "A", "area_percent_of_strongest": 45, "kinetic_energy_and_motion": "In 73%, F 23%"}, {"frequency_cm-1": 66, "symmetry": "A", "area_percent_of_strongest": 47, "kinetic_energy_and_motion": "In 81%, F 18%"}, {"frequency_cm-1": 70, "symmetry": "A", "area_percent_of_strongest": 34, "kinetic_energy_and_motion": "In 79%, F 19%"}, {"frequency_cm-1": 80, "symmetry": "A", "area_percent_of_strongest": 7, "kinetic_energy_and_motion": "F 48%, In 37%, Zr 15%"}, {"frequency_cm-1": 83, "symmetry": "A", "area_percent_of_strongest": 12, "kinetic_energy_and_motion": "F 57%, In 41%"}, {"frequency_cm-1": 91, "symmetry": "A", "area_percent_of_strongest": 6, "kinetic_energy_and_motion": "F 63%, In 28%"}, {"frequency_cm-1": 110, "symmetry": "A", "area_percent_of_strongest": 8, "kinetic_energy_and_motion": "F 66%, In 29%"}, {"frequency_cm-1": 111, "symmetry": "A", "area_percent_of_strongest": 7, "kinetic_energy_and_motion": "F 72%, In 26%"}, {"frequency_cm-1": 121, "symmetry": "A", "area_percent_of_strongest": 2, "kinetic_energy_and_motion": "F 89%"}, {"frequency_cm-1": 130, "symmetry": "A", "area_percent_of_strongest": 5, "kinetic_energy_and_motion": "F 63%, In 35%"}, {"frequency_cm-1": 136, "symmetry": "A", "area_percent_of_strongest": 4, "kinetic_energy_and_motion": "F 93%"}, {"frequency_cm-1": 137, "symmetry": "A", "area_percent_of_strongest": 6, "kinetic_energy_and_motion": "F 83%, In 17%"}, {"frequency_cm-1": 143, "symmetry": "A", "area_percent_of_strongest": 3, "kinetic_energy_and_motion": "F 70%, In 25%"}, {"frequency_cm-1": 176, "symmetry": "A", "area_percent_of_strongest": 1, "kinetic_energy_and_motion": "F 67%, Zr 30%"}, {"frequency_cm-1": 187, "symmetry": "A", "area_percent_of_strongest": 2, "kinetic_energy_and_motion": "F 72%, Zr 23%"}, {"frequency_cm-1": 195, "symmetry": "A", "area_percent_of_strongest": 2, "kinetic_energy_and_motion": "F 64%, Zr 26%"}, {"frequency_cm-1": 206, "symmetry": "A", "area_percent_of_strongest": 4, "kinetic_energy_and_motion": "F 94%"}, {"frequency_cm-1": 221, "symmetry": "A", "area_percent_of_strongest": 3, "kinetic_energy_and_motion": "F 95%"}, {"frequency_cm-1": 230, "symmetry": "A", "area_percent_of_strongest": 4, "kinetic_energy_and_motion": "F 99%"}, {"frequency_cm-1": 237, "symmetry": "A", "area_percent_of_strongest": 3, "kinetic_energy_and_motion": "F 95%"}, {"frequency_cm-1": 275, "symmetry": "A", "area_percent_of_strongest": "<1", "kinetic_energy_and_motion": "F 93%"}, {"frequency_cm-1": 419, "symmetry": "A", "area_percent_of_strongest": 2, "kinetic_energy_and_motion": "F 89%; stretches Zr–F"}, {"frequency_cm-1": 447, "symmetry": "A", "area_percent_of_strongest": 1, "kinetic_energy_and_motion": "F 88%; stretches Zr–F"}, {"frequency_cm-1": 457, "symmetry": "A", "area_percent_of_strongest": "<1", "kinetic_energy_and_motion": "F 81%, Zr 19%; stretches Zr–F"}, {"frequency_cm-1": 462, "symmetry": "A", "area_percent_of_strongest": "<1", "kinetic_energy_and_motion": "F 76%, Zr 24%; stretches Zr–F"}, {"frequency_cm-1": 474, "symmetry": "A", "area_percent_of_strongest": "<1", "kinetic_energy_and_motion": "F 77%, Zr 23%; stretches Zr–F"}, {"frequency_cm-1": 565, "symmetry": "A", "area_percent_of_strongest": 22, "kinetic_energy_and_motion": "F 100%; stretches Zr–F"}], "optical_modes_by_where_symmetry_allows_them": {"Raman and infrared": "30A"}, "mean_electronic_permittivity": 4.08}, "structure": {"cell": {"a": 5.223, "b": 6.39, "c": 6.407, "alpha": 105.53, "beta": 108.59, "gamma": 93.67}, "sites": [["In", "1a", 0, 0, 0], ["In", "1a", 0.2356, 0.77, 0.447], ["In", "1a", 0.7243, 0.1811, 0.4178], ["Zr", "1a", 0.4773, 0.4727, 0.8978], ["F", "1a", 0.1809, 0.3808, 0.5752], ["F", "1a", 0.201, 0.3627, 0.0189], ["F", "1a", 0.3697, 0.7727, -0.0757], ["F", "1a", 0.5876, 0.1721, 0.822], ["F", "1a", 0.7428, 0.5587, 0.7539], ["F", "1a", 0.7596, 0.5726, 0.2164], ["F", "1a", 0.9773, 0.972, 0.6392]], "relaxed_in": "r²SCAN+rVV10", "starting_structure": "a calculated one from the Alexandria database"}, "ground_state": {"method": "r²SCAN+rVV10", "program": "dft", "energy_above_hull_meV_per_atom": 60, "magnetic_order": "none"}, "notes_on_the_results": {"notes": ["Its lines under 50 cm⁻¹ aren't counted among the strongest, in the shares or in the efficiencies. They lie close to the laser's own line, and their areas go nearly as the inverse square of an unsure frequency. As calculated, and in percent of the strongest line above 50 cm⁻¹, those areas are 75 at 43 and 105 at 48 cm⁻¹.", "In the vibration at 53 cm⁻¹, with the largest move of an atom taken as 0.1 Å, the first-order changes of length include −0.05 to +0.07 Å for In–F (2.23 to 2.58 Å long, and changing most at 2.49).", "For the three strongest lines above 50 cm⁻¹, the sites with at least 15% of the kinetic energy are: In2 (48%) and In3 (38%) in the A line at 53 cm⁻¹; In2 (43%) and In1 (26%) in the A line at 66 cm⁻¹; In1 (48%) and In3 (17%) in the A line at 64 cm⁻¹. An element's sites are numbered in the structure's order.", "With a least direct gap of only 2.80 eV in r²SCAN+rVV10, the Raman strengths are rough, and in our test a gap of 1.2 eV gave ZnO the wrong strongest line. They grow fast as a gap narrows, so any error in the gap shows in them, and a laser of 2.33 eV that is near the real gap, or above it, gives other strengths, by resonance.", "The remaining notes are on the crystal's structure and ground state.", "The crystal's relaxation moved far from the starting structure."]}, "run_times": {"this_property": ["r²SCAN+rVV10 finite-difference Γ-point phonons with their ground state (11 atoms, 80 k-points): 2.5 min on 16 vCPUs (AMD EPYC).", "r²SCAN DFPT permittivity and Born charges with their ground state (11 atoms, 80 k-points, further k-points of its own for the field's response): 25 s on 16 vCPUs (AMD EPYC).", "r²SCAN DFPT Raman tensors and χ⁽²⁾ with their ground state (11 atoms, 80 k-points, further k-points of its own for the field's response): 73 s on 16 vCPUs (AMD EPYC).", "Together these used 67 vCPU-minutes."]}}